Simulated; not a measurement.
{"property": "core-level binding energies and their shifts (XPS)", "surface": "α-cristobalite SiO₂(101) with 4.9 single silanols per nm²", "species": "What this step leaves on the surface.", "step": "First ligand exchange, on α-cristobalite SiO₂(101) with 4.9 single silanols per nm²: SiHCl₃ binds at O–H and loses Cl as HCl", "equation": "O–H* + SiHCl₃ → O–SiHCl₂* + HCl", "notation": "A star marks what is bound to the surface.", "molecules": ["SiHCl₃, trichlorosilane (TCS)", "HCl, hydrogen chloride"], "structure_from": "r²SCAN+rVV10 in our DFT code relaxed it, after a search with a learned potential. In that functional the step's energy is -0.40 eV, where a negative one is downhill. That doesn't show that the step occurs, and the product may have lower forms.", "series": ["Core levels after a step on several surfaces: SiHCl₃ binds at X–H and loses Cl as HCl, changing the surface", "Core levels after a step on α-cristobalite SiO₂(101) with 4.9 single silanols per nm²: SiHL₃ binds at O–H and loses L as HL, changing the ligand L", "Core levels after a step on α-cristobalite SiO₂(101) with 4.9 single silanols per nm²: a precursor of Si binds at O–H and loses Cl as HCl, changing the rest of the precursor", "Core levels after a step on α-cristobalite SiO₂(101) with 4.9 single silanols per nm²: SiHCl₃ binds at O–H and loses L as HL, changing which ligand L reacts"], "slab": "The slab was cut from the bulk crystal, with two sheets of tetrahedra. Its lowest layers are held at the bulk's places, and their cut bonds are capped with H. Its top was annealed with the learned potential PET-MAD-S 1.6, and r²SCAN+rVV10 then chose among several forms. Here its cell has 64 O, 33 Si, 16 H and 2 Cl in all, on 1.63 nm², which makes 0.61 of the added species per nm².", "definition": "A binding energy is the energy that takes one electron out of that atom's core shell, with the other electrons relaxed and the nuclei held, as in the main line of an X-ray photoelectron spectrum (XPS). It counts from the clean face's vacuum level, with the substrate's own lines held where they are on the clean face, as spectra are aligned in practice. A measured spectrum counts from the sample's Fermi level, and so lies several eV lower, so it's the distances between the lines here, the substrate's included, that compare with one. A shift is this line less the other, so that a positive one is a higher binding energy. Its initial-state part is the change in the depth of the shell's Kohn–Sham level without a hole, and its final-state part is the rest, which is negative where the hole is better screened. Satellites, multiplets and vibrations are left out.", "method": "Plane-wave PAW DFT in VASP 6.6.1, in r²SCAN, HSE06 and PBEsol, all on that one structure, with a cutoff of 450 eV, real-space projectors, Gaussian smearing of 0.05 eV, the Γ point, and the Coulomb kernel cut off across the vacuum. The PAW files are O, Si_GW, H and Cl_GW. Each energy is the difference of two self-consistent total energies, with and without the hole (ΔSCF). The hole is spherical and has no spin, and the rest of the core is frozen. The runs have no spin. The electron leaves the slab. Our own classical correction turns the thin slab, with a hole in every cell, into a thick solid with one hole. It treats the hole as a charge in a layered dielectric (after Komsa and Pasquarello, Phys. Rev. Lett. 110, 095505, 2013), whose permittivity is the slab's own answer to a field in r²SCAN. With a hole the bands' fillings are held, with few or no empty bands, so VASP's warnings of too few bands and of their order are expected. The energy is minimised until a step gains under 3 meV, or for at most 16 steps (twice, if those still gain over 30), in PBEsol from the ground state's orbitals, and then in each other functional from the last one's. That aims at the state which grows out of the ground state, though where the hole pulls an empty level down, electrons can drift into it. Charges are Bader's, from critic2, and count the hole's own. They're only a rough guide to a shift, since a hole makes its atom's basin swell, and the border between two atoms of one element moves easily. So a species' gain of Bader electrons overstates what the hole draws from the slab, most of all where its atom is bonded to the surface. A bond here is a distance within about 0.4 Å of the sum of two covalent radii. For H that is 0.3 Å, so a line's fragment may be named without an H that bridges to the surface.", "scale": "The calculation gives only differences, so each functional is made to match one measured line of each element, which no shift depends on: Si 2p3/2 at 107.1 eV in SiH4 gas (our estimate from the 107.3 eV that Ozaki et al., 2016 give for Si 2p, which we take for the doublet's centre); Cl 2p3/2 at 207.39 eV in HCl gas (as given by Beach, 1985); O 1s at 539.9 eV in H2O gas (as given by Ozaki et al., 2016).", "known_errors": "Our lab check was on OH, water and small molecules on oxides, half of them on TiO₂. r²SCAN missed 14 measured shifts between two lines of one element in one sample by 0.30 eV on average, or 11% of their mean size (HSE06 by 0.31 eV and PBEsol by 0.29 eV), and by 1.1 at most, and had the right sign in 14 of the 14 of 0.2 eV or more. It missed 4 distances between lines of unlike elements by 0.34 eV on average, or 0.16% (HSE06 by 0.26 eV and PBEsol by 0.53 eV), and by 0.5 at most. That met our own marks. It had no case like this one, with such a species on this sort of substrate, so these values' errors may be larger. On the molecules by which we chose the PAW files, r²SCAN's shifts differed on average from those of all-electron PySCF, whose whole core relaxes, by 0.18 eV for Si (7%; 6 molecules; 0.11 eV in the final-state part alone), 0.09 eV for Cl (3%; 7 molecules; 0.03 eV in the final-state part alone) and 0.03 eV for O (2%; 8 molecules; 0.05 eV in the final-state part alone). In tests on a few insulators and semiconductors, a line moved by 0.03 eV on average and 0.16 at most with the holes twice as far apart, at the same coverage (21 holes, in PBEsol); by 0.03 eV on average and 0.10 at most with a thicker slab (9 holes, in PBEsol); by 0.01 eV on average and 0.08 at most with a finer k-mesh (15 holes, in PBEsol); by 0.03 eV on average and 0.13 at most with a cutoff of 600 eV and exact projectors (9 holes, in r²SCAN). Between our thin slabs of one compound, the distance of the substrate's own lines from each other varies by up to about 0.4 eV (0.7 in SrTiO₃). No shift of a surface species from a free molecule was checked against measurements, and such a one also has the error of the face's vacuum level. The lines are for this coverage, and include the field of the species in the other cells. In three PBEsol tests outside metals, a quarter of the coverage moved a line by 0.14 to 0.37 eV, or 14 to 27% of the species' change to the vacuum level. A line also depends on its structure: bonds 0.02 Å shorter moved one molecule's Hf 4f by 0.22 eV.", "substrate": {"about": "Its own lines are of a hole on one atom near the clean slab's middle, which is only 4 Å under its outermost atoms, moved by their initial-state shifts to the mean of that element's atoms there.", "binding_energy_eV": {"Si 2p3/2": {"r²SCAN": 108.64, "HSE06": 108.69, "PBEsol": 108.4}, "O 1s": {"r²SCAN": 537.97, "HSE06": 537.95, "PBEsol": 537.94}}, "electronic_permittivity_in_the_slab's_middle_in_r²SCAN": 2.2, "change_of_the_vacuum_level_from_the_clean_face's_in_r²SCAN_eV": -0.25}, "lines": [{"line": "Si 2p3/2", "atom": "Si1", "which_is": "Si in Cl2HSi, bonded to H and 2 Cl, and to O of the surface", "atoms_like_it_with_itself": 1, "bond_lengths_ang": {"H": [1.46], "Cl": [2.04, 2.06], "surface O": [1.6]}, "height_over_the_clean_face's_outermost_heavy_atom_ang": 1.6, "binding_energy_eV": {"r²SCAN": 109.32, "HSE06": 109.38, "PBEsol": 109.12}, "shifts": [{"from": "the substrate's own line", "eV": {"r²SCAN": 0.67, "HSE06": 0.69, "PBEsol": 0.72}, "initial-state_part_in_r²SCAN_eV": 0.86, "final-state_part_in_r²SCAN_eV": -0.19}, {"from": "free SiHCl3's Si bonded to H and 3 Cl", "eV": {"r²SCAN": -0.23, "HSE06": -0.22, "PBEsol": -0.26}, "initial-state_part_in_r²SCAN_eV": 0.25, "final-state_part_in_r²SCAN_eV": -0.48}], "in_r²SCAN": {"bader_charge_without_and_with_the_hole_e": [2.92, 2.54], "species'_gain_of_bader_electrons_with_the_hole": 0.23, "correction_for_the_hole's_images_already_included_eV": 2.23}}, {"line": "Cl 2p3/2", "atom": "Cl2", "which_is": "Cl in Cl2HSi, bonded to Si", "atoms_like_it_with_itself": 2, "bond_lengths_ang": {"Si": [2.04]}, "height_over_the_clean_face's_outermost_heavy_atom_ang": 2.0, "binding_energy_eV": {"r²SCAN": 206.47, "HSE06": 206.47, "PBEsol": 206.42}, "shifts": [{"from": "free SiHCl3's Cl bonded to Si", "eV": {"r²SCAN": -0.14, "HSE06": -0.13, "PBEsol": -0.17}, "initial-state_part_in_r²SCAN_eV": 0.49, "final-state_part_in_r²SCAN_eV": -0.63}], "in_r²SCAN": {"bader_charge_without_and_with_the_hole_e": [-0.74, 0.04], "species'_gain_of_bader_electrons_with_the_hole": 0.1, "range_of_the_like_atoms'_initial-state_shifts_from_this_one_eV": [0.0, 0.16], "correction_for_the_hole's_images_already_included_eV": 2.26}}, {"line": "O 1s", "atom": "O3", "which_is": "surface O bonded to Si, and to Si of the species", "atoms_like_it_with_itself": 1, "bond_lengths_ang": {"Si": [1.63], "species Si": [1.6]}, "height_over_the_clean_face's_outermost_heavy_atom_ang": 0.1, "binding_energy_eV": {"r²SCAN": 538.63, "HSE06": 538.59, "PBEsol": 538.62}, "shifts": [{"from": "the substrate's own line", "eV": {"r²SCAN": 0.66, "HSE06": 0.64, "PBEsol": 0.67}, "initial-state_part_in_r²SCAN_eV": 0.65, "final-state_part_in_r²SCAN_eV": 0.01}], "in_r²SCAN": {"bader_charge_without_and_with_the_hole_e": [-1.62, -0.91], "correction_for_the_hole's_images_already_included_eV": 2.11}}], "agreement_of_the_functionals": {"shifts_whose_sign_they_agree_on": 4, "shifts_whose_sign_they_disagree_on": 0, "their_mean_span": "0.04 eV, or 9% of the shifts' mean size"}, "clean_face's_top_atoms'_binding_energies_in_r²SCAN_eV": ["O bonded to H and Si, 0.3 Å deep: 538.52", "Si bonded to 4 O, 1.4 Å deep: 108.74", "O bonded to 2 Si, 1.3 Å deep: 538.13", "Si bonded to 4 O, 1.8 Å deep: 108.64", "O bonded to 2 Si, 1.9 Å deep: 538.04", "Si bonded to 4 O, 2.3 Å deep: 108.73", "O bonded to 2 Si, 2.9 Å deep: 537.98", "Si bonded to 4 O, 2.9 Å deep: 108.63"], "structure": {"about": "In Å, with z along the outward normal. The atoms with lines are numbered, and the rest of the species and the slab's nearest atoms follow.", "cell_ang": [[12.857, 0.0, 0.0], [-2.052, 12.692, 0.0], [0.0, 0.0, 21.0]], "atoms": ["Si1 0.00 0.00 0.00", "Cl2 -1.21 1.58 0.45", "O3 0.50 0.04 -1.52", "H 1.12 -0.02 0.94", "Cl -1.07 -1.74 0.28", "Si 0.66 0.73 -2.98", "H 0.16 -3.04 -1.42", "O 1.92 1.73 -2.91", "O 0.84 -0.44 -4.07", "O -0.69 1.54 -3.32", "H -3.01 2.40 -1.28", "H -3.20 -0.77 -1.15", "O -3.10 -0.23 -1.94", "O 0.81 -3.61 -1.84", "O -3.48 3.21 -1.54", "O 3.05 -1.61 -3.34"]}, "run_times": ["the ground state of a slab in VASP, in PBEsol and then r²SCAN and then HSE06, with its answer to a field (115 atoms): 1,173 s on 16 vCPUs (Intel Xeon).", "a core hole of a slab in VASP, in PBEsol and then r²SCAN and then HSE06, 3 runs (115 atoms): 477 to 556 s each on 16 vCPUs (AMD EPYC)."]}